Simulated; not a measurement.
{"reaction": "CH2Br2 → CH2Br + Br", "what": "Loss of Br from dibromomethane as a radical, in the gas", "about": "Each species is calculated as one uncharged molecule in vacuum, in its lowest form found, whatever its form in a real solid, liquid or vapour. Molecules are chosen to fill series, and some have never been made.", "series": ["Loss of Br from MH2Br2 as a radical, in the gas", "Loss of X from CH2X2 as a radical, in the gas", "Loss of Br from CBrₙH₄₋ₙ as a radical, in the gas"], "method": {"program": "The DFT code, in Gaussian basis sets, with all electrons and scalar relativity (X2C).", "structures": "Shapes, conformers and spins were searched with the learned potential OrbMol-v2. The lowest few of each spin were then relaxed in PBE0-D3(BJ), which also gave the harmonic vibrations. That used x2c-TZVPPall on C and H, and the energies' basis on other atoms.", "energies": "Single points on those structures, each with a search for lower electronic states, in x2c-TZVPPall (quadruple zeta from K on) with added diffuse functions, and with no counterpoise correction. Open shells are unrestricted, and so is a singlet where that lowers it. Each species has the spin that is lowest in ωB97M-V, which is the main method. ωB97M(2) is a double hybrid.", "CCSD(T)": "On restricted Hartree–Fock orbitals, in x2c-TZVPPall, plus MP2's change on going to x2c-QZVPPall with added diffuse functions. Hf to Hg instead have cc-pwCVTZ-PP and cc-pwCVQZ-PP, with core potentials. The valence is correlated, with any shells just under it, and the rest is frozen. It isn't extrapolated to a complete basis.", "thermal_terms": "An ideal gas at 1 bar, of rigid rotors with PBE0-D3(BJ)'s unscaled harmonic vibrations. The entropy of modes under about 100 cm⁻¹ is damped by Grimme's formula. Only one conformer counts, so entropies and free energies of floppy molecules are rough. All the methods share these terms, and the spin–orbit shift.", "charges_and_bond_orders": "Intrinsic charges and spin populations come from the DFT code's own form of intrinsic atomic orbitals, and bond orders are Wiberg–Mayer indices in similar orbitals.", "spin_orbit_coupling": "Only degenerate radicals' first-order lowering is counted, from their PBE0 orbitals, or for a free atom from the DFT code's built-in PBE atom."}, "check_against_measurements": "On 36 measured main-group bond enthalpies (nearly all to H, halogens or alkyls, and none of them to Ga or In), ωB97M-V is off by a mean of 10 kJ/mol (3.1%), and passes the marks that were set beforehand. Its changes between like molecules are 18% off, and 40 of the 40 clear ones have the right sign. The other methods' mean errors are PBE0-D3(BJ) 4.7% on 39, r²SCAN-D4 5.4% on 39, ωB97M(2) 3.3%, CCSD(T) 3.3% on 38. Cases that the two ωB97M functionals were probably fitted to don't count for those.", "check_of_the_search": "Of 139 random reactions that were searched again, with 2.5 times the effort and other random starts, 0 of 263 species and 2 of 32 saddles came out over 4 kJ/mol lower. The largest fall in a barrier was 41 kJ/mol (13%). The reaction enthalpies moved by a mean of 0.1 kJ/mol (0.04%). That leaves out 1 whose repeat hadn't ended.", "products_less_reactants": {"enthalpy_at_298_K_kJ_per_mol": {"ωB97M-V": 264.1, "PBE0-D3(BJ)": 266.3, "r²SCAN-D4": 256.3, "ωB97M(2)": 273.3, "CCSD(T)": 269.3}, "agreement": "The 5 values agree on its sign. They span 17 kJ/mol, or 6% of ωB97M-V's.", "its_parts_kJ_per_mol": {"ωB97M-V electronic energy": 289.9, "spin–orbit shift": -15.4, "PBE0-D3(BJ) zero-point energy": -16.0, "heating to 298 K": 5.6}, "PBE0-D3(BJ)_entropy_at_298_K_J_per_mol_K": 142, "ωB97M-V_Gibbs_energy_at_1_bar_kJ_per_mol": {"298 K": 222, "500 K": 192, "700 K": 163}, "D3(BJ)_dispersion's_part_of_PBE0's_value_kJ_per_mol": 5.5}, "the_broken_bond_in_PBE0-D3(BJ)": {"ligand": "Br", "distances_Å": {"C–Br": 1.92}, "bond_order": 1.01, "relaxed_force_constant_N_per_m": 256, "ligand's_intrinsic_charge_e": -0.02, "ligand's_Bader_charge_e": -0.09, "electronic_energy_to_part_the_unrelaxed_fragments_kJ_per_mol": 316, "their_relaxation_afterwards_kJ_per_mol": {"the rest": -24, "the ligand": 0}}, "ceilings_on_the_rate": {"method": "A rough ceiling, as no path was searched: the equilibrium constant, times the rate at which the two products would rejoin if every collision of hard spheres 5 Å across did so, and at most kT/h. A barrier to rejoining, a change of spin or the need to line up makes the real rate lower, perhaps by powers of ten. It's the forward rate alone, in the high-pressure limit, so a small molecule at a reactor's pressure can be far slower, and a surface far faster. The rates aren't checked against measurements, and an error of 10 kJ/mol changes one 8-fold at 300 °C. The methods share their entropies, whose error can be tenfold too, and isn't in the spread.", "200 °C": {"log10_of_the_rate_per_s": {"ωB97M-V": -11.9, "PBE0-D3(BJ)": -12.2, "r²SCAN-D4": -11.1, "ωB97M(2)": -12.9, "CCSD(T)": -12.5}, "spread_across_methods_in_powers_of_ten": 1.9, "in_ωB97M-V": {"set_by": "the products' parting", "ΔH_kJ_per_mol": 266, "log10_of_the_prefactor_of_exp(−ΔH/RT)_per_s": 17.4}}, "300 °C": {"log10_of_the_rate_per_s": {"ωB97M-V": -6.8, "PBE0-D3(BJ)": -7.0, "r²SCAN-D4": -6.1, "ωB97M(2)": -7.7, "CCSD(T)": -7.3}, "spread_across_methods_in_powers_of_ten": 1.5, "in_ωB97M-V": {"set_by": "the products' parting", "ΔH_kJ_per_mol": 267, "log10_of_the_prefactor_of_exp(−ΔH/RT)_per_s": 17.5}}, "400 °C": {"log10_of_the_rate_per_s": {"ωB97M-V": -3.3, "PBE0-D3(BJ)": -3.4, "r²SCAN-D4": -2.6, "ωB97M(2)": -4.0, "CCSD(T)": -3.7}, "spread_across_methods_in_powers_of_ten": 1.3, "in_ωB97M-V": {"set_by": "the products' parting", "ΔH_kJ_per_mol": 267, "log10_of_the_prefactor_of_exp(−ΔH/RT)_per_s": 17.5}}}, "species": [{"species": "CH2Br2", "name": "dibromomethane", "formula": "CH2Br2", "spin": "singlet", "starts_relaxed": {"by the learned potential": 16, "by DFT, until clearly higher": 3}, "in_PBE0-D3(BJ)": {"bonds_to_the_centre": [{"ligand": "H", "count": 2, "distances_Å": {"C–H": 1.083}, "bond_order": 0.92, "relaxed_force_constant_N_per_m": 556, "ligand's_intrinsic_charge_e": 0.23}, {"ligand": "Br", "count": 2, "distances_Å": {"C–Br": 1.92}, "bond_order": 1.01, "relaxed_force_constant_N_per_m": 256, "ligand's_intrinsic_charge_e": -0.02}], "angles_degrees": {"Br–C–Br": [114], "Br–C–H": [108], "H–C–H": [112]}, "centre's_charge_e": {"intrinsic": -0.43, "Bader": -0.01}, "dipole_moment_D": 1.43, "highest_filled_level_eV": -8.15, "orbital_gap_eV": 7.03, "zero_point_energy_kJ_per_mol": 74.2, "entropy_at_298_K_J_per_mol_K": 293, "strongest_harmonic_infrared_bands_[cm⁻¹,km/mol]": [[598, 3], [668, 94], [820, 4], [1214, 59], [3234, 3]], "atoms_Å": "C 0.000 0.000 0.000; H 0.200 -1.064 0.010; H 0.030 0.412 -1.001; Br 1.370 0.864 1.032; Br -1.770 0.271 0.693"}}, {"species": "CH2Br", "name": "bromodihydridocarbon", "formula": "CH2Br", "spin": "doublet", "⟨S²⟩_in_ωB97M-V": 0.755, "starts_relaxed": {"by the learned potential": 16, "by DFT, until clearly higher": 3}, "in_PBE0-D3(BJ)": {"bonds_to_the_centre": [{"ligand": "H", "count": 2, "distances_Å": {"C–H": 1.077}, "bond_order": 0.93, "relaxed_force_constant_N_per_m": 584, "ligand's_intrinsic_charge_e": 0.21}, {"ligand": "Br", "count": 1, "distances_Å": {"C–Br": 1.84}, "bond_order": 1.24, "relaxed_force_constant_N_per_m": 353, "ligand's_intrinsic_charge_e": 0.08}], "angles_degrees": {"Br–C–H": [118], "H–C–H": [124]}, "centre's_charge_e": {"intrinsic": -0.5, "Bader": -0.12}, "centre's_intrinsic_spin_population": 0.96, "dipole_moment_D": 0.94, "highest_filled_level_eV": -6.31, "orbital_gap_eV": 4.38, "zero_point_energy_kJ_per_mol": 58.2, "entropy_at_298_K_J_per_mol_K": 260, "strongest_harmonic_infrared_bands_[cm⁻¹,km/mol]": [[163, 66], [724, 16], [1379, 15], [3188, 4], [3346, 1]], "atoms_Å": "C 0.000 0.000 0.000; H -0.168 0.486 -0.946; H -0.767 -0.190 0.732; Br 1.713 -0.546 0.391"}}, {"species": "Br", "name": "bromine atom", "formula": "Br", "smiles": "[Br]", "spin": "doublet", "⟨S²⟩_in_ωB97M-V": 0.752}], "run_times": ["search over shapes, conformers and spins, with the learned potential OrbMol-v2, 2 runs (4 to 5 atoms): 12 to 17 s each on 4 vCPUs (AMD EPYC).", "PBE0-D3(BJ) relaxations and vibrations, in the DFT code, 3 runs (1 to 5 atoms): 7 to 129 s each on 4 vCPUs (AMD EPYC, Intel Xeon).", "single points in four functionals, with PBE0's charges and bond orders, in the DFT code, 3 runs (1 to 5 atoms): 12 to 72 s each on 4 vCPUs (AMD EPYC, Intel Xeon).", "CCSD(T) in a triple-zeta basis, and MP2 in a quadruple-zeta one, in the DFT code (5 atoms): 19 s on 8 vCPUs (AMD EPYC).", "CCSD(T) in a triple-zeta basis, and MP2 in a quadruple-zeta one, in the DFT code, 2 runs (1 to 4 atoms): 4 to 17 s each on 4 vCPUs (AMD EPYC).", "PBE0-D3(BJ) single points of the two unrelaxed fragments, in the DFT code (4 atoms): 6 s on 4 vCPUs (AMD EPYC)."]}